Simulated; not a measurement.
{"formula": "CaFeTi2O6", "space_group": "P4_2/nmc", "property": "infrared spectrum", "method": {"name": "r²SCAN+U (U = 2.5 eV on Fe and 1.4 eV on Ti), from the harmonic vibrations at Γ and the Born charges, with those charges from Berry phases, and with the electronic permittivity in HSE06", "program": "dft", "known_error": "In our tests of r²SCAN on 200 measured infrared and Raman lines of 41 crystals, half of the frequencies were within 1.6% and nine in ten within 7%, soft ones worst, but no intensity was compared with a measurement; none of those tests was on a magnet."}, "notes": ["In our tests HSE06's electronic permittivity was 5% below the measured one in MnO, and 7 to 25% below PBEsol+U's in four oxides.", "By symmetry, the optical modes are 6A1g + 9B1g + 3B2g + 13Eg, seen in Raman spectra alone; 11A2u + 18Eu, seen in infrared spectra alone; and 6A1u + 4A2g + 7B1u + 9B2u, seen in neither.", "Only a few kinds of bond are examined in naming a mode's motion, so it may also stretch others.", "The lines are at their harmonic, transverse frequencies, and a negative one is imaginary. Stability away from Γ wasn't calculated. Intensities are areas, averaged over directions and for a mole of the formula as it's written. A relative one has the largest as 100, and is null where symmetry forbids the line. Brackets give the direction of the field that is absorbed. Only the main shares of the kinetic energy are given.", "The remaining notes are on the crystal's structure and ground state.", "In our tests on oxides, the gap in r²SCAN with a U missed measured ones by 0.5 eV on average, and was about as often too wide as too narrow.", "r²SCAN+U can choose the wrong magnetic order, or give one to a crystal that really has none."], "caution": "Some of these results are doubtful; see the notes after them.", "values": {"infrared_active_lines": 29, "strongest_line_cm-1": null, "as_calculated_for_the_unstable_structure": {"strongest_line_cm-1": 163, "its_intensity_km_per_mol": 2804, "total_intensity_km_per_mol": 18594, "highest_polar_longitudinal_frequency_cm-1": 780, "lines": [{"frequency_cm-1": -54, "symmetry": "A2u (∥ c)", "relative_intensity": 83, "raman_active": false, "kinetic_energy": "Fe 38%, Ti 34%, O 27%", "motion": "stretches Ti–O"}, {"frequency_cm-1": -22, "symmetry": "Eu (⊥ c)", "relative_intensity": 0, "raman_active": false, "kinetic_energy": "Ti 79%, O 16%", "motion": "stretches Ti–O"}, {"frequency_cm-1": 75, "symmetry": "B1u", "relative_intensity": null, "raman_active": false, "kinetic_energy": "Ti 94%", "motion": "stretches Ti–O"}, {"frequency_cm-1": 77, "symmetry": "Eu (⊥ c)", "relative_intensity": 36, "raman_active": false, "kinetic_energy": "Ca 42%, Ti 26%, Fe 17%"}, {"frequency_cm-1": 91, "symmetry": "B1u", "relative_intensity": null, "raman_active": false, "kinetic_energy": "Ti 100%"}, {"frequency_cm-1": 98, "symmetry": "A1u", "relative_intensity": null, "raman_active": false, "kinetic_energy": "Ti 99%"}, {"frequency_cm-1": 103, "symmetry": "Eu (⊥ c)", "relative_intensity": 83, "raman_active": false, "kinetic_energy": "Fe 46%, O 29%, Ti 20%"}, {"frequency_cm-1": 105, "symmetry": "B1g", "relative_intensity": null, "raman_active": true, "kinetic_energy": "Fe 97%"}, {"frequency_cm-1": 119, "symmetry": "Eu (⊥ c)", "relative_intensity": 31, "raman_active": false, "kinetic_energy": "Ti 87%", "motion": "stretches Ti–O"}, {"frequency_cm-1": 126, "symmetry": "A2u (∥ c)", "relative_intensity": 46, "raman_active": false, "kinetic_energy": "Fe 57%, Ti 36%"}, {"frequency_cm-1": 134, "symmetry": "Eg", "relative_intensity": null, "raman_active": true, "kinetic_energy": "Ca 47%, Fe 34%, O 19%"}, {"frequency_cm-1": 144, "symmetry": "B1u", "relative_intensity": null, "raman_active": false, "kinetic_energy": "O 52%, Ti 48%"}, {"frequency_cm-1": 155, "symmetry": "A1u", "relative_intensity": null, "raman_active": false, "kinetic_energy": "Ti 100%", "motion": "stretches Ti–O"}, {"frequency_cm-1": 156, "symmetry": "Eu (⊥ c)", "relative_intensity": 72, "raman_active": false, "kinetic_energy": "O 34%, Fe 33%, Ti 23%"}, {"frequency_cm-1": 158, "symmetry": "Eg", "relative_intensity": null, "raman_active": true, "kinetic_energy": "Fe 67%, Ca 30%"}, {"frequency_cm-1": 163, "symmetry": "Eu (⊥ c)", "relative_intensity": 100, "raman_active": false, "kinetic_energy": "Ti 44%, Ca 28%, O 20%"}, {"frequency_cm-1": 170, "symmetry": "B1g", "relative_intensity": null, "raman_active": true, "kinetic_energy": "Fe 70%, O 30%"}, {"frequency_cm-1": 170, "symmetry": "B1u", "relative_intensity": null, "raman_active": false, "kinetic_energy": "Ti 57%, O 43%", "motion": "stretches Ti–O"}, {"frequency_cm-1": 173, "symmetry": "A2u (∥ c)", "relative_intensity": 25, "raman_active": false, "kinetic_energy": "Fe 59%, O 25%"}, {"frequency_cm-1": 182, "symmetry": "Eg", "relative_intensity": null, "raman_active": true, "kinetic_energy": "Fe 54%, O 25%, Ca 21%"}, {"frequency_cm-1": 189, "symmetry": "B2u", "relative_intensity": null, "raman_active": false, "kinetic_energy": "Ca 60%, Ti 24%, O 16%"}, {"frequency_cm-1": 195, "symmetry": "Eu (⊥ c)", "relative_intensity": 8, "raman_active": false, "kinetic_energy": "O 41%, Ca 38%, Ti 19%"}, {"frequency_cm-1": 208, "symmetry": "Eu (⊥ c)", "relative_intensity": 18, "raman_active": false, "kinetic_energy": "O 45%, Ca 21%, Fe 21%"}, {"frequency_cm-1": 227, "symmetry": "A1g", "relative_intensity": null, "raman_active": true, "kinetic_energy": "Ca 88%"}, {"frequency_cm-1": 231, "symmetry": "Eg", "relative_intensity": null, "raman_active": true, "kinetic_energy": "Ca 54%, O 37%"}, {"frequency_cm-1": 245, "symmetry": "Eu (⊥ c)", "relative_intensity": 12, "raman_active": false, "kinetic_energy": "O 82%"}, {"frequency_cm-1": 247, "symmetry": "B1g", "relative_intensity": null, "raman_active": true, "kinetic_energy": "O 86%"}, {"frequency_cm-1": 258, "symmetry": "A1u", "relative_intensity": null, "raman_active": false, "kinetic_energy": "O 97%", "motion": "stretches Ti–O and Fe–O"}, {"frequency_cm-1": 262, "symmetry": "A2u (∥ c)", "relative_intensity": 15, "raman_active": false, "kinetic_energy": "Ca 46%, O 39%"}, {"frequency_cm-1": 264, "symmetry": "Eg", "relative_intensity": null, "raman_active": true, "kinetic_energy": "O 58%, Ca 33%"}, {"frequency_cm-1": 268, "symmetry": "A1g", "relative_intensity": null, "raman_active": true, "kinetic_energy": "O 96%"}, {"frequency_cm-1": 275, "symmetry": "B1g", "relative_intensity": null, "raman_active": true, "kinetic_energy": "O 87%"}, {"frequency_cm-1": 277, "symmetry": "A2u (∥ c)", "relative_intensity": 9, "raman_active": false, "kinetic_energy": "O 57%, Ti 30%"}, {"frequency_cm-1": 278, "symmetry": "A2g", "relative_intensity": null, "raman_active": false, "kinetic_energy": "O 100%"}, {"frequency_cm-1": 285, "symmetry": "B1g", "relative_intensity": null, "raman_active": true, "kinetic_energy": "Ca 86%"}, {"frequency_cm-1": 286, "symmetry": "B2u", "relative_intensity": null, "raman_active": false, "kinetic_energy": "O 56%, Ti 36%"}, {"frequency_cm-1": 301, "symmetry": "B2u", "relative_intensity": null, "raman_active": false, "kinetic_energy": "O 83%, Ti 16%"}, {"frequency_cm-1": 302, "symmetry": "Eg", "relative_intensity": null, "raman_active": true, "kinetic_energy": "O 83%"}, {"frequency_cm-1": 308, "symmetry": "Eu (⊥ c)", "relative_intensity": 26, "raman_active": false, "kinetic_energy": "O 71%"}, {"frequency_cm-1": 336, "symmetry": "Eu (⊥ c)", "relative_intensity": 15, "raman_active": false, "kinetic_energy": "O 68%, Ti 16%"}, {"frequency_cm-1": 336, "symmetry": "A2u (∥ c)", "relative_intensity": 0, "raman_active": false, "kinetic_energy": "O 79%"}, {"frequency_cm-1": 338, "symmetry": "Eg", "relative_intensity": null, "raman_active": true, "kinetic_energy": "O 92%"}, {"frequency_cm-1": 348, "symmetry": "B2u", "relative_intensity": null, "raman_active": false, "kinetic_energy": "Ti 53%, O 40%"}, {"frequency_cm-1": 349, "symmetry": "A2u (∥ c)", "relative_intensity": 10, "raman_active": false, "kinetic_energy": "O 89%"}, {"frequency_cm-1": 351, "symmetry": "A1g", "relative_intensity": null, "raman_active": true, "kinetic_energy": "O 97%"}, {"frequency_cm-1": 362, "symmetry": "B2u", "relative_intensity": null, "raman_active": false, "kinetic_energy": "O 58%, Ti 27%, Ca 15%"}, {"frequency_cm-1": 376, "symmetry": "A1u", "relative_intensity": null, "raman_active": false, "kinetic_energy": "Ti 96%", "motion": "stretches Ti–O"}, {"frequency_cm-1": 382, "symmetry": "B1g", "relative_intensity": null, "raman_active": true, "kinetic_energy": "O 87%"}, {"frequency_cm-1": 382, "symmetry": "B2g", "relative_intensity": null, "raman_active": true, "kinetic_energy": "O 100%", "motion": "stretches Fe–O"}, {"frequency_cm-1": 388, "symmetry": "Eu (⊥ c)", "relative_intensity": 15, "raman_active": false, "kinetic_energy": "O 74%", "motion": "stretches Fe–O"}, {"frequency_cm-1": 396, "symmetry": "Eu (⊥ c)", "relative_intensity": 5, "raman_active": false, "kinetic_energy": "Ti 70%, O 24%", "motion": "stretches Ti–O"}, {"frequency_cm-1": 399, "symmetry": "Eg", "relative_intensity": null, "raman_active": true, "kinetic_energy": "O 93%"}, {"frequency_cm-1": 408, "symmetry": "B1u", "relative_intensity": null, "raman_active": false, "kinetic_energy": "O 99%", "motion": "stretches Ti–O"}, {"frequency_cm-1": 411, "symmetry": "Eg", "relative_intensity": null, "raman_active": true, "kinetic_energy": "O 95%", "motion": "stretches Fe–O"}, {"frequency_cm-1": 417, "symmetry": "A1g", "relative_intensity": null, "raman_active": true, "kinetic_energy": "O 95%"}, {"frequency_cm-1": 420, "symmetry": "A2u (∥ c)", "relative_intensity": 0, "raman_active": false, "kinetic_energy": "O 45%, Ti 38%, Fe 16%"}, {"frequency_cm-1": 422, "symmetry": "A1u", "relative_intensity": null, "raman_active": false, "kinetic_energy": "O 100%", "motion": "stretches Ti–O"}, {"frequency_cm-1": 427, "symmetry": "B1u", "relative_intensity": null, "raman_active": false, "kinetic_energy": "O 100%", "motion": "stretches Ti–O"}, {"frequency_cm-1": 448, "symmetry": "Eu (⊥ c)", "relative_intensity": 2, "raman_active": false, "kinetic_energy": "O 61%, Ti 33%", "motion": "stretches Ti–O"}, {"frequency_cm-1": 452, "symmetry": "A2u (∥ c)", "relative_intensity": 4, "raman_active": false, "kinetic_energy": "O 59%, Ti 39%", "motion": "stretches Ti–O and Fe–O"}, {"frequency_cm-1": 459, "symmetry": "B2u", "relative_intensity": null, "raman_active": false, "kinetic_energy": "O 94%"}, {"frequency_cm-1": 468, "symmetry": "B1u", "relative_intensity": null, "raman_active": false, "kinetic_energy": "O 100%", "motion": "stretches Ti–O"}, {"frequency_cm-1": 471, "symmetry": "Eu (⊥ c)", "relative_intensity": 2, "raman_active": false, "kinetic_energy": "O 68%, Ti 30%", "motion": "stretches Ti–O"}, {"frequency_cm-1": 473, "symmetry": "Eu (⊥ c)", "relative_intensity": 0, "raman_active": false, "kinetic_energy": "O 58%, Ti 40%", "motion": "stretches Ti–O"}, {"frequency_cm-1": 476, "symmetry": "A2g", "relative_intensity": null, "raman_active": false, "kinetic_energy": "O 100%", "motion": "stretches Ti–O"}, {"frequency_cm-1": 480, "symmetry": "B1g", "relative_intensity": null, "raman_active": true, "kinetic_energy": "O 99%"}, {"frequency_cm-1": 481, "symmetry": "Eg", "relative_intensity": null, "raman_active": true, "kinetic_energy": "O 98%", "motion": "stretches Ti–O"}, {"frequency_cm-1": 486, "symmetry": "A1u", "relative_intensity": null, "raman_active": false, "kinetic_energy": "O 99%", "motion": "stretches Ti–O"}, {"frequency_cm-1": 502, "symmetry": "B1g", "relative_intensity": null, "raman_active": true, "kinetic_energy": "O 97%"}, {"frequency_cm-1": 507, "symmetry": "Eg", "relative_intensity": null, "raman_active": true, "kinetic_energy": "O 99%", "motion": "stretches Ti–O"}, {"frequency_cm-1": 508, "symmetry": "B2g", "relative_intensity": null, "raman_active": true, "kinetic_energy": "O 100%", "motion": "stretches Ti–O"}, {"frequency_cm-1": 509, "symmetry": "A2u (∥ c)", "relative_intensity": 13, "raman_active": false, "kinetic_energy": "O 93%", "motion": "stretches Ti–O"}, {"frequency_cm-1": 511, "symmetry": "A2g", "relative_intensity": null, "raman_active": false, "kinetic_energy": "O 100%", "motion": "stretches Ti–O"}, {"frequency_cm-1": 516, "symmetry": "Eu (⊥ c)", "relative_intensity": 4, "raman_active": false, "kinetic_energy": "O 59%, Ti 35%"}, {"frequency_cm-1": 523, "symmetry": "B2u", "relative_intensity": null, "raman_active": false, "kinetic_energy": "Ti 65%, O 26%"}, {"frequency_cm-1": 525, "symmetry": "Eu (⊥ c)", "relative_intensity": 27, "raman_active": false, "kinetic_energy": "O 94%", "motion": "stretches Ti–O"}, {"frequency_cm-1": 533, "symmetry": "A1g", "relative_intensity": null, "raman_active": true, "kinetic_energy": "O 100%"}, {"frequency_cm-1": 545, "symmetry": "A1g", "relative_intensity": null, "raman_active": true, "kinetic_energy": "O 100%", "motion": "stretches Fe–O"}, {"frequency_cm-1": 567, "symmetry": "B2u", "relative_intensity": null, "raman_active": false, "kinetic_energy": "O 61%, Ti 39%"}, {"frequency_cm-1": 584, "symmetry": "A2u (∥ c)", "relative_intensity": 0, "raman_active": false, "kinetic_energy": "Ti 52%, O 47%"}, {"frequency_cm-1": 591, "symmetry": "B2u", "relative_intensity": null, "raman_active": false, "kinetic_energy": "O 65%, Ti 35%"}, {"frequency_cm-1": 688, "symmetry": "B1g", "relative_intensity": null, "raman_active": true, "kinetic_energy": "O 97%", "motion": "stretches Ti–O"}, {"frequency_cm-1": 699, "symmetry": "Eg", "relative_intensity": null, "raman_active": true, "kinetic_energy": "O 99%", "motion": "stretches Ti–O"}, {"frequency_cm-1": 752, "symmetry": "Eg", "relative_intensity": null, "raman_active": true, "kinetic_energy": "O 99%", "motion": "stretches Ti–O"}, {"frequency_cm-1": 758, "symmetry": "B2g", "relative_intensity": null, "raman_active": true, "kinetic_energy": "O 100%", "motion": "stretches Ti–O"}, {"frequency_cm-1": 777, "symmetry": "A2g", "relative_intensity": null, "raman_active": false, "kinetic_energy": "O 100%", "motion": "stretches Ti–O"}]}}, "structure": {"origin_choice": 2, "cell": {"a": 7.495, "c": 7.582}, "sites": [["Ca", "4d", 0.25, 0.25, 0.2227], ["Fe", "2a", 0.75, 0.25, 0.75], ["Fe", "2b", 0.75, 0.25, 0.25], ["Ti", "8e", 0, 0, 0], ["O", "8f", 0.0569, 0.9431, 0.25], ["O", "8g", 0.25, 0.0561, 0.9636], ["O", "8g", 0.25, 0.5418, 0.5726]], "relaxed_in": "r²SCAN+U (U = 2.5 eV on Fe and 1.4 eV on Ti)", "starting_structure": "a calculated one from the Materials Project"}, "ground_state": {"method": "r²SCAN+U", "program": "dft", "energy_above_hull_meV_per_atom": 11, "magnetic_order": "ferromagnetic", "kind_of_order_is_decided_in_this_method": false}, "notes_on_the_results": {"notes": ["The second strongest line, at 54i cm⁻¹, is 83% as strong as the strongest, so a small error could make them change places. No line or strength counts as a value, since the structure is unstable.", "The Born charges, as means over directions and each element's atoms, are 2.42 for Ca, 2.42 for Fe, 6.66 for Ti and −3.03 for O. A line's dipole needn't follow from the mean Born charges, since their principal values run from 1.77 to 2.84 for Fe and from −5.46 to −1.74 for O.", "An imaginary frequency means that in r²SCAN+U the crystal would distort along that vibration. Moving the atoms along the vibration at 54i cm⁻¹ would lower the space group to P4_2mc.", "The remaining notes are on the crystal's structure and ground state.", "The magnetic order is undecided, since the lowest states are too close to rank with confidence.", "The gap depends on the order: in r²SCAN+U and on the same k-points, another state, with opposed spins and no net moment, has a gap that is 0.10 eV wider."]}, "run_times": {"this_property": ["r²SCAN+U finite-difference Γ-point phonons with their ground state (40 atoms, 54 k-points, spin-polarised): 30 min on 16 vCPUs (AMD EPYC).", "r²SCAN+U single point with Berry-phase polarisation, 23 runs (40 atoms, 5×5×5 k-mesh, spin-polarised): 26 s to 5.6 min each on 16 vCPUs (AMD EPYC), summing to 80 min.", "HSE06 single point (40 atoms, 3×3×3 k-mesh, spin-polarised): 8.6 min on 16 vCPUs (AMD EPYC).", "HSE06 DFPT permittivity and Born charges with their ground state (40 atoms, 3×3×3 k-mesh, further k-points of its own for the field's response, spin-polarised): 14 min on 32 vCPUs (AMD EPYC).", "Together these used 39 vCPU-hours."]}}